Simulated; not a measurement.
{"formula": "AgCoIrF6", "space_group": "P-31c", "property": "band gap and magnetic moments under pressure", "method": {"name": "r²SCAN+U (U = 2.3 eV on Co), from cells of slightly less and more volume with the shape and atoms relaxed, at 0 K", "program": "dft", "known_error": "In our tests of r²SCAN on nine mostly stiff crystals without moments, the gap's dE/d ln V was on average 1.0 eV from the measured one and its dE/dP 7 meV per GPa, though a soft crystal's error per GPa can be many times that, and those tests say nothing of a magnet's slopes."}, "notes": ["The slopes leave out spin–orbit coupling, which can change them.", "The remaining notes are on the crystal's structure and ground state.", "In our tests on five chlorides and bromides, the gap in r²SCAN with a U was up to 1.5 eV too narrow. We have tested no fluoride, whose gap may be several eV too narrow.", "With spin–orbit coupling a gap in r²SCAN+U is usually too narrow, so it needn't be nearer the real one than the gap without.", "r²SCAN+U can choose the wrong magnetic order, or give one to a crystal that really has none."], "caution": "Some of these results are doubtful; see the notes after them.", "structure": {"cell": {"a": 5.429, "c": 10.118}, "sites": [["Ag", "2b", 0, 0, 0], ["Co", "2c", "1/3", "2/3", 0.25], ["Ir", "2d", "2/3", "1/3", 0.25], ["F", "12i", 0.005, 0.3572, 0.6478]], "relaxed_in": "r²SCAN+U (U = 2.3 eV on Co)", "starting_structure": "a calculated one from the Alexandria database"}, "values": {"gap_slope_with_pressure_meV_per_GPa": null, "gap_slope_with_log_volume_eV": null, "least_direct_gap_slope_with_log_volume_eV": null, "log_moment_slope_with_log_volume": 0.01, "hydrostatic_bulk_modulus_GPa": 46.5}, "ground_state": {"method": "r²SCAN+U", "program": "dft", "energy_above_hull_meV_per_atom": 53, "band_gap_eV": 2.3, "band_gap_with_spin_orbit_eV": 1.98, "magnetic_order": "antiferromagnetic", "kind_of_order_is_decided_in_this_method": false}, "notes_on_the_results": {"notes": ["With 2% less and more volume (steps of 0.02 in ln V), and the shape and atoms relaxed, in the same magnetic order, the pressure changes by +0.96 and −0.90 GPa, which is a bulk modulus of 46.5 GPa. Each 1% of volume changes a by −0.01% and c by 1.02%.", "The r²SCAN+U gap changes by +13 meV when squeezed and by −25 meV when stretched. Those make no single slope. The squeezed side alone gives a dE/d ln V of −0.65 eV and the stretched side −1.23, and neither counts as a result.", "The least direct gap changes by +13 meV when squeezed and by −25 meV when stretched. Those make no single slope. The squeezed side alone gives a dE/d ln V of −0.65 eV and the stretched side −1.23, and neither counts as a result.", "The integral of the spin density's size, which is 0.34 μB per atom, changes by −0.01% when squeezed and by +0.01% when stretched, so d ln m/d ln V is 0.01.", "The remaining notes are on the crystal's structure and ground state.", "The magnetic order is undecided, since the lowest states are too close to rank with confidence.", "The gap depends on the order: in r²SCAN+U and on the same k-points, another state, with a net moment of 3.0 μB per formula unit, has a gap that is 0.07 eV narrower."]}, "run_times": {"this_property": ["r²SCAN+U relaxation in a fixed cell, 7 runs (18 atoms, 196 k-points, spin-polarised): from 14 s (2 steps) to 62 s (4 steps) on 16 vCPUs, summing to 3.7 min.", "r²SCAN+U single point with band energies, 3 runs (18 atoms, 196 k-points, bands at 30 k-points, spin-polarised): 18 to 39 s each on 16 vCPUs, summing to 93 s.", "Together these used 85 vCPU-minutes."]}}